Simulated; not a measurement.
{"formula": "Mn3O4", "space_group": "I4_1/amd", "property": "the optical frequencies, with the atoms that move in each", "method": {"name": "lattice dynamics at Γ, starting from the crystal as relaxed in HSE06", "program": "our DFT code", "run_in": "HSE06", "as_run": ["Our DFT code calculated the vibrations at Γ by perturbation theory in HSE06, for the relaxed crystal, in its magnetic order and averaged over that order's domains. The force constants come from a coarser k-mesh than usual, on which soft polar vibrations come out too soft."], "in_general": "The harmonic frequencies at the zone centre of the primitive cell are calculated in the ground state's own method and magnetic order, for a metal or an insulator. They leave out the longitudinal shift, anharmonicity and the rest of the zone, so they can't show that a crystal is stable. Against 15 or more crystals' measurements, r²SCAN's and HSE06's highest frequency was typically 2 or 3% off, more if soft. Our DFT code gives the force constants, or VASP the forces on displaced atoms, from which our own scripts take them. The scripts impose the crystal's symmetry and the acoustic sum rule, and find the modes."}, "notes": ["Our DFT code calculated the vibrations at Γ by perturbation theory in HSE06, for the relaxed crystal, in its magnetic order and averaged over that order's domains. The force constants come from a coarser k-mesh than usual, on which soft polar vibrations come out too soft."], "structure": {"origin_choice": 2, "cell": {"a": 5.745, "c": 9.525}, "sites": [["Mn", "4a", 0, 0.75, 0.125], ["Mn", "8d", 0, 0, 0.5], ["O", "16h", 0, 0.029, 0.2575]], "relaxed_in": "HSE06", "starting_structure": "a measured one from the Crystallography Open Database"}, "values": {"lowest_optical_vibration_at_Γ_in_cm⁻¹": 126, "highest_vibration_at_Γ_without_the_longitudinal_shift_in_cm⁻¹": 675}, "notes_on_the_results": {"notes": ["Optical vibrations at Γ in cm⁻¹, each with the element that has the largest share of its kinetic energy: 126 (×2, 82% Mn), 165 (×2, 95% Mn), 171 (×2, 86% Mn), 181 (80% Mn), 185 (94% Mn), 186 (96% Mn), 229 (81% Mn), 233 (×2, 52% O), 282 (91% Mn), 283 (72% O), 292 (×2, 91% O), 321 (100% O), 365 (81% O), 371 (×2, 60% O), 383 (100% O), 391 (50% Mn), 398 (100% O), 399 (85% Mn), 472 (81% O), 473 (54% O), 484 (×2, 95% O), 488 (×2, 67% O), 521 (91% O), 591 (×2, 100% O), 597 (81% O), 610 (×2, 70% O), 638 (98% O), 644 (89% O), 675 (100% O). In a polar crystal these are the transverse frequencies.", "Each element's frequency in cm⁻¹, if one of its atoms moved in every primitive cell, all in step, with the other atoms held, as a root mean square over sites and directions: Mn 285 and O 463. The root mean square of all the frequencies at Γ, with the three acoustic ones as zero, is 397 cm⁻¹."]}, "run_times": {"this_calculation": ["Our DFT code, HSE06 DFPT Γ-point phonons with their ground state (14 atoms, 3×3×3 k-mesh, spin-polarised): 76 min on 16 vCPUs (AMD EPYC)."]}}